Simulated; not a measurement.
{"material": "P2₁/c La₂SiO₅(100) on Fm-3m Cu(110)", "what": "A dielectric film's permittivity, and the inverse capacitance of its ideal interface, calculated in r²SCAN+rVV10", "check_against_measurements": "The interface capacitance from this method failed its check against measurements, so it is only an ideal, abrupt interface's and shouldn't be taken for a real device's. On six measured capacitors it did worse than guessing, being about 60 m²/F too low for two of amorphous Al₂O₃, for which sapphire stood in, and from 7 too low to 9 too high for the others. The permittivities were far better than guessing, but also missed the bars that were set beforehand: the static one through a few crystals with soft modes, and the electronic one narrowly.", "cell": {"method": "Both lattices are from r²SCAN+rVV10 in VASP, and the electrode is strained to fit the film. This is the pair's smallest fit, whose faces needn't be those that would grow. The learned potential PET-MAD, with D3's dispersion, relaxed 32 placings and chose the endings and how the two lie. r²SCAN+rVV10 in our DFT code then relaxed the stack to 0.01 eV/Å, within any symmetry that it nearly had, and with the electrode's last 3 Å held where that potential left it. The DFT runs have no spin. It wasn't searched for unstable modes, and nothing tests whether the two would react.", "film": {"bulk_lattice_lengths_A": [9.279, 7.502, 7.012], "atoms": 96, "thickness_between_outer_atoms_A": 24.4, "plane_at_the_interface_before_relaxing": "4 O and 2 La"}, "electrode": {"bulk_lattice_lengths_A": [3.569, 3.569, 3.569], "atoms": 48, "thickness_between_outer_atoms_A": 9.0, "plane_at_the_interface_before_relaxing": "6 Cu", "strain_in_the_plane": "−0.9% and −1.8%"}, "shortest_distance_across": "2.10 Å, from the electrode's Cu to the film's O"}, "definitions": "The permittivity is along the film's normal. For a film of thickness t, 1/C per area is t/(ε ε₀) plus this one interface's inverse capacitance, and a capacitor's other interface adds its own. t counts from where the film would begin if all its atoms had the density of its middle, and each Å by which that plane is moved into the film adds 11.29/ε m²/F. A negative value only means that the film acts thinner than t. The added oxide thickness is the same quantity in Å of SiO₂. The electrode's imperfect screening is included. A small part of that, the Fermi level's rise within its bands, was worked out from its levels outside the program. Here t counts from 1.00 Å above the electrode's highest atom. Our DFT code's own output counts t from the input's dielectric_boundary, midway between the two sides, and lacks that small part, so it prints another value.", "with_relaxed_ions": {"method": "r²SCAN+rVV10, on 4×4 k-points with 0.15 eV of Gaussian smearing. A charged sheet over the film draws in 3×10¹² electrons per cm², and the values come from a straight line through the potential's change in the film. The ions relax in its field, at 0 K, with the film free along its normal and in shear but clamped in its plane. Constant forces cancel those that the first relaxation left.", "program": "Our DFT code (PAW, 500 eV)", "known_error": "The permittivity was a median of 4% from measurements at room temperature, on 39 crystals, but four of the five measured above 30 came out 18 to 110% too high. The inverse capacitance failed its check, and in trials on about 40 stacks a thicker film, a tighter relaxation or an electrode's finer k-mesh moved it by up to 0.8 m²/F, but for one that then fell into another structure.", "warnings": ["Some of these results are doubtful; see the notes after them."], "errors_from_the_lines_bend_and_any_leak_alone": {"permittivity": 0.6, "inverse_capacitance_m2_per_F": 0.5}, "static_permittivity": 13.3, "inverse_interface_capacitance_m2_per_F": 0.4, "added_oxide_thickness_A": 0.2, "notes_on_the_results": {"warnings": ["The gate stack's results may be inaccurate because the permittivity varies by 4.8% near the middle of the film. Use a thicker film of one material."]}}, "with_frozen_ions": {"method": "r²SCAN+rVV10, on 4×4 k-points with 0.15 eV of Gaussian smearing. A charged sheet over the film draws in 3×10¹² electrons per cm², and the values come from a straight line through the potential's change in the film. The ions are frozen.", "program": "Our DFT code (PAW, 500 eV)", "known_error": "The permittivity was 5% too high on average, against 36 measured crystals. This inverse capacitance wasn't compared with measurements. A k-mesh twice as fine moved it by up to 0.3 m²/F on ten electrodes. VASP repeated it within 0.5 on five of the six stacks that had a value in both codes.", "errors_from_the_lines_bend_and_any_leak_alone": {"permittivity": 0.01, "inverse_capacitance_m2_per_F": 0.1}, "electronic_permittivity": 3.68, "inverse_interface_capacitance_m2_per_F": -0.1, "added_oxide_thickness_A": 0.0}, "bulk_crystal": {"method": "The dielectric response of the film's bulk crystal in r²SCAN+rVV10, along the film's normal, at 0 K and in a fixed cell", "program": "our DFT code", "known_error": "Against measurements, the electronic value was 5% too high on average (41 crystals). The static one was a median of 5% off (43), but up to 60% too high where a mode is soft, and over three times too high in rutile.", "pressure_at_this_lattice_GPa": 0.1, "static_permittivity": 13.4, "electronic_permittivity": 3.68}, "structure": {"about": "As relaxed above. The first 96 atoms are the film's.", "cell_in_the_plane_A": [[7.012, 0.0], [0.0, 7.502]], "symbols": "O O La La O O Si Si O O O O O O La La La La O O O O O O Si Si O O La La O O O O La La O O Si Si O O O O O O La La La La O O O O O O Si Si O O La La O O O O La La O O Si Si O O O O O O La La La La O O O O O O Si Si O O La La O O Cu Cu Cu Cu Cu Cu Cu Cu Cu Cu Cu Cu Cu Cu Cu Cu Cu Cu Cu Cu Cu Cu Cu Cu Cu Cu Cu Cu Cu Cu Cu Cu Cu Cu Cu Cu Cu Cu Cu Cu Cu Cu Cu Cu Cu Cu Cu Cu", "positions_A": "3.31 2.06 41.25; 6.82 1.68 41.25; 3.21 4.42 41.22; 6.71 6.83 41.22; 5.52 4.19 41.29; 2.01 7.06 41.29; 3.12 0.58 40.64; 6.63 3.16 40.64; 0.94 4.18 40.61; 4.44 7.07 40.61; 2.87 0.83 39.00; 6.37 2.92 39.00; 3.25 4.64 38.97; 6.75 6.61 38.97; 0.92 4.68 38.12; 4.42 6.56 38.12; 4.15 2.75 37.85; 0.64 1.00 37.85; 1.88 2.82 36.98; 5.39 0.92 36.98; 2.14 6.48 36.91; 5.65 4.77 36.91; 4.25 3.21 35.39; 0.75 0.53 35.39; 1.95 6.91 35.34; 5.46 4.34 35.34; 6.72 3.46 34.77; 3.22 0.28 34.77; 2.05 2.60 34.53; 5.55 1.15 34.53; 1.72 5.65 34.36; 5.22 5.59 34.36; 0.39 1.86 32.75; 3.90 1.89 32.75; 7.07 4.90 32.59; 3.57 6.34 32.59; 2.40 4.02 32.37; 5.91 7.22 32.37; 0.16 0.59 31.79; 3.66 3.16 31.79; 4.88 4.27 31.74; 1.37 6.98 31.74; 6.97 1.00 30.21; 3.47 2.75 30.21; 0.23 4.70 30.16; 3.73 6.55 30.16; 4.97 4.68 29.27; 1.47 6.57 29.27; 1.17 2.82 29.05; 4.68 0.93 29.05; 5.92 2.80 28.16; 2.42 0.95 28.16; 6.18 6.50 28.11; 2.68 4.74 28.11; 1.27 3.23 26.57; 4.78 0.52 26.57; 5.99 6.91 26.53; 2.49 4.34 26.53; 3.75 3.47 25.96; 0.24 0.27 25.96; 6.09 2.59 25.73; 2.58 1.15 25.73; 5.77 5.63 25.58; 2.26 5.61 25.58; 4.43 1.86 23.94; 0.92 1.89 23.94; 4.11 4.90 23.79; 0.61 6.35 23.79; 6.44 4.03 23.55; 2.94 7.22 23.55; 4.20 0.59 22.98; 0.69 3.16 22.98; 1.91 4.27 22.95; 5.42 6.97 22.95; 4.01 0.99 21.40; 0.51 2.75 21.40; 4.28 4.69 21.36; 0.77 6.56 21.36; 2.01 4.72 20.49; 5.52 6.52 20.49; 5.24 2.82 20.21; 1.73 0.92 20.21; 2.90 2.83 19.39; 6.41 0.91 19.39; 3.32 6.58 19.23; 6.82 4.67 19.23; 5.21 3.35 17.77; 1.70 0.40 17.77; 3.02 6.92 17.63; 6.53 4.33 17.63; 0.60 3.27 16.98; 4.11 0.48 16.98; 2.96 2.97 17.04; 6.46 0.77 17.04; 2.97 5.51 16.84; 6.48 5.74 16.84; 5.75 1.87 6.00; 3.99 0.62 7.17; 5.75 1.87 8.47; 3.99 0.62 9.73; 5.74 1.87 10.99; 3.99 0.62 12.29; 5.77 1.84 13.53; 3.95 0.64 14.84; 2.24 1.87 6.00; 0.49 0.62 7.17; 2.24 1.87 8.47; 0.49 0.62 9.70; 2.24 1.87 10.99; 0.49 0.61 12.15; 2.26 1.91 13.53; 0.57 0.62 14.51; 5.75 4.37 6.00; 3.99 3.12 7.17; 5.75 4.37 8.47; 3.99 3.13 9.70; 5.77 4.38 11.01; 4.00 3.13 12.15; 5.78 4.41 13.56; 4.07 3.12 14.51; 2.24 4.37 6.00; 0.49 3.12 7.17; 2.24 4.37 8.47; 0.49 3.12 9.73; 2.22 4.38 11.02; 0.48 3.12 12.29; 2.18 4.38 13.60; 0.44 3.10 14.84; 5.75 6.87 6.00; 3.99 5.62 7.17; 5.75 6.87 8.47; 3.99 5.62 9.75; 5.73 6.86 11.02; 3.99 5.60 12.34; 5.68 6.87 13.60; 3.90 5.56 14.95; 2.24 6.87 6.00; 0.49 5.62 7.17; 2.24 6.87 8.47; 0.49 5.63 9.75; 2.26 6.86 11.01; 0.49 5.65 12.34; 2.27 6.84 13.56; 0.40 5.68 14.95"}, "run_times": ["structure search with the learned potential PET-MAD and D3 (144 atoms): 283 s on 16 vCPUs (Intel Xeon).", "r²SCAN+rVV10 relaxation of the stack in our DFT code (144 atoms): 1,883 s on 16 vCPUs (AMD EPYC).", "r²SCAN+rVV10 gating of the stack with frozen ions in our DFT code (144 atoms): 778 s on 32 vCPUs (AMD EPYC).", "r²SCAN+rVV10 gating of the stack with relaxed ions in our DFT code (144 atoms): 3,026 s on 60 vCPUs (AMD EPYC).", "r²SCAN+rVV10 dielectric response of the bulk crystal in our DFT code (32 atoms): 319 s on 16 vCPUs (AMD EPYC)."]}